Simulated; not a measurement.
{"formula": "Tm2O2(CN2)", "space_group": "P-3m1", "property": "Seebeck coefficient against doping and temperature", "of": {"carriers": "holes"}, "method": {"name": "Boltzmann equation at a constant relaxation time, on r²SCAN's bands with spin–orbit coupling", "program": "VASP 6.6.1 and BoltzTraP2 26.3.1", "known_error": "In our only tests with gaps over 1 eV in r²SCAN, on three oxides and TiCoSb, whose gaps reach 2.2 eV, it fell short of all 14 measured coefficients, typically by a third. Our checks add no k-points between the lines that a note describes, so a value can occasionally be off by several times what they show, above all where many bands cross near an edge, as in a supercell."}, "notes": ["The bands are VASP's, with its own PAW files, since our DFT code can't give spin–orbit coupling with the PAW files that we made to hold 4f in the core. So their gap without the coupling can differ from the ground state's.", "Each mass is that of one parabolic band with as many holes and the same conductivity or Seebeck coefficient.", "The values without an axis are for grains of all orientations side by side.", "While one sign of carrier conducts, the coefficient depends on how the relaxation time changes with energy, and not on its length. The second set of values has scattering in proportion to the density of states, which in doped crystals missed measurements by more, nearly always falling short, and sometimes had the wrong sign.", "Doping only moves the Fermi level in the static crystal's bands, which is crude at 10²¹ per cm³. Phonon drag and polarons are left out, and whether the crystal can be so doped or so heated isn't calculated.", "The remaining notes are on the crystal's structure and ground state.", "Tm is calculated as trivalent, with its 4f electrons held in the core, so their moment and levels are left out. Its PAW file is pslibrary's, regenerated with an added f projector that was set by agreement with VASP.", "Tm's empty 4f level may really lie below the conduction band, and narrow the gap.", "The gap in r²SCAN is usually too narrow, unless a real 4f level lies inside it."], "caution": "Some of these results are doubtful; see the notes after them.", "values": {"net_doping_per_cm3": [1e+18, 1e+19, 1e+20, 1e+21], "seebeck_coefficient_microvolt_per_K": {"300 K": [722, 523, 325, 137], "600 K": [794, 596, 398, 202], "900 K": [834, 635, 437, 240]}, "seebeck_coefficient_with_scattering_by_density_of_states_microvolt_per_K": {"300 K": [692, 493, 296, 111], "600 K": [762, 564, 366, 173], "900 K": [800, 601, 403, 207]}, "seebeck_coefficient_by_axis_microvolt_per_K": {"a": {"300 K": [717, 519, 321, 132], "600 K": [783, 585, 386, 189], "900 K": [817, 618, 420, 222]}, "c": {"300 K": [738, 540, 342, 157], "600 K": [828, 629, 431, 236], "900 K": [874, 676, 477, 279]}}, "conductivity_over_relaxation_time_1e18_per_ohm_m_s": {"300 K": [0.008, 0.08, 0.81, 9.0], "600 K": [0.0089, 0.089, 0.9, 9.3], "900 K": [0.009, 0.09, 0.9, 9.1]}, "conductivity_over_relaxation_time_by_axis_1e18_per_ohm_m_s": {"a": {"300 K": [0.0095, 0.096, 0.97, 10], "600 K": [0.01, 0.1, 1.0, 10], "900 K": [0.0095, 0.095, 0.95, 9.3]}, "c": {"300 K": [0.0049, 0.049, 0.5, 6.1], "600 K": [0.0067, 0.067, 0.68, 7.5], "900 K": [0.0081, 0.081, 0.81, 8.6]}}, "fermi_level_below_the_valence_band_top_eV": {"300 K": [-0.15, -0.09, -0.03, 0.06], "600 K": [-0.35, -0.23, -0.11, 0.03], "900 K": [-0.57, -0.39, -0.21, -0.01]}, "conductivity_mass_in_electron_masses": {"300 K": [3.5, 3.5, 3.5, 3.1], "600 K": [3.2, 3.2, 3.1, 3.0], "900 K": [3.1, 3.1, 3.1, 3.1]}, "seebeck_mass_in_electron_masses": {"300 K": [5.9, 5.8, 5.8, 5.4], "600 K": [5.1, 5.1, 5.1, 4.9], "900 K": [4.6, 4.6, 4.6, 4.5]}, "highest_power_factor_over_relaxation_time_1e10_W_per_m_K2_s": {"300 K": 17, "600 K": 38, "900 K": 52}, "doping_at_that_power_factor_per_cm3": {"300 K": 1e+21, "600 K": 1e+21, "900 K": 1e+21}, "seebeck_coefficient_at_that_power_factor_microvolt_per_K": {"300 K": 137, "600 K": 202, "900 K": 240}, "gap_of_these_bands_eV": 4.42}, "structure": {"cell": {"a": 3.628, "c": 8.085}, "sites": [["Tm", "2d", "1/3", "2/3", 0.3242], ["C", "1a", 0, 0, 0], ["O", "2d", "1/3", "2/3", 0.6024], ["N", "2c", 0, 0, 0.1517]], "relaxed_in": "r²SCAN", "starting_structure": "a calculated one from the Materials Project"}, "ground_state": {"method": "r²SCAN", "program": "our DFT code", "energy_above_hull_meV_per_atom": 0, "magnetic_order_without_4f_moments": "none"}, "notes_on_the_results": {"notes": ["The bands have a gap of 4.42 eV, against a gap of 4.45 eV without spin–orbit coupling. The 4f electrons of Tm are held in the core. That leaves out their moments, which would scatter the carriers, and their levels, which may lie in the gap and trap them.", "Within 0.3 eV of their top, the valence bands have maxima at Γ (one valley) and at Γ (one valley, 0.07 eV lower).", "The sums count the calculated bands' states within 1.2 eV of the band edges, with BoltzTraP2's limit on the Fermi function's argument (fd._FD_XMAX) set to 60. For the second set, our script finds the mean squared velocity at each energy in bins of 0.005 meV, on up to eight randomly shifted k-meshes.", "BoltzTraP2 interpolated the bands from 477 k-points that symmetry leaves distinct, and misses further points near the edges by about 1 meV. The crystal's lattice planes lie up to 8.1 Å apart, so each k-point near a band edge was put on a line of 20 across the zone, at right angles to those planes. As a check, the sums were repeated with lines of half as many, and with a Fourier series that is smoother from one line to the next, each time with other random shifts. That changes the given tables of Seebeck coefficients and conductivities by 2% or less, with a coefficient's size taken as at least 86 μV/K and at most 500.", "The highest power factor is sought among the dopings of 10¹⁷ to 10²¹ per cm³ that give the coefficient the carriers' own sign, and leave the Fermi level within 0.5 eV of the gap. At 300, 600 and 900 K it is still rising at one of those limits.", "The remaining notes are on the crystal's structure and ground state.", "An estimate puts this formula's other structure higher. It rests on a stored DFT result in VASP's r²SCAN, shifted by a fit to the scale of our DFT code's r²SCAN. Only the shift depends on a structure that a learned potential relaxed."]}, "run_times": {"this_property": ["VASP, r²SCAN single point, 2 runs (7 atoms): 38 s (75 k-points, light settings) and 70 s (243 k-points) on 4 vCPUs (AMD EPYC).", "VASP, r²SCAN single point with band energies (7 atoms, 144 k-points, bands at 94 k-points): 97 s on 4 vCPUs (AMD EPYC).", "VASP, r²SCAN+SOC single point with band energies, 4 runs (7 atoms, 144 k-points): from 3.5 min (bands at 58 k-points) to 8.6 min (bands at 173 k-points) on 16 vCPUs (AMD EPYC), summing to 24 min.", "BoltzTraP2, band interpolation and Boltzmann transport, 3 runs (7 atoms, 5 bands): from 10 s (242 irreducible k-points) to 17 s (477 irreducible k-points) on 4 vCPUs (AMD EPYC), summing to 41 s.", "BoltzTraP2, band interpolation and search for valleys (7 atoms, 5 bands, 138 irreducible k-points): 2 s on 4 vCPUs (AMD EPYC).", "Together these used 6.6 vCPU-hours."]}}